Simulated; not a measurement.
{"formula": "C14H14AgClN4O4", "space_group": "P-1", "property": "orbital make-up of the electronic states", "method": {"name": "r²SCAN+rVV10, with Löwdin's projections of the states", "program": "our DFT code", "known_error": "In our tests on 61 crystals, our DFT code and VASP agreed within 0.05 eV on a centre and 1 point on a share nine times in ten, but another choice of orbitals often changes a share by 10 to 60% of itself, and typically moves a centre by 0.1 eV, or by 0.3 for an early metal's d and 0.7 for a metal's p."}, "notes": ["Our DFT code projects the states on free atoms' orbitals, made orthogonal by Löwdin's method, and our own script averages over energy, so counts and shares are approximate.", "A shell's centre is the mean energy of the middle 80% of its filled states, over all its element's atoms, and its marks are the means around their 10% and 90% points. Its count includes its share of the bonds, so a formally empty shell has one too.", "Energies are from the valence-band top, and states are counted down to −12 eV. A shell may have gaps between its marks, so its centre is a mean and needn't be a level. Weight in a distant band can pull a mark far out, and the centre too.", "The shares of the highest filled and the lowest empty state are means over any states that are degenerate with them. Those within 0.3 eV can differ, since a flatter band nearby can outweigh that state.", "The rest of the states lies in shells that aren't named, such as most elements' outer s, or in no orbital, as between the atoms. Most metals' empty p shells aren't projected on, so their neighbours' counts and shares take in part of that weight.", "The remaining notes are on the crystal's structure and ground state.", "r²SCAN+rVV10 puts Cu's and Ag's filled d levels too high, so such a compound's gap is typically 0.6 to 1.1 eV too narrow, and can close."], "caution": "Some of these results are doubtful; see the notes after them.", "values": {"filled_shells": {"Ag 4d": {"electrons_per_atom": 9.8, "centre_eV": -2.04, "lower_mark_eV": -3.8, "upper_mark_eV": -0.7}, "C 2p": {"electrons_per_atom": 2.8, "centre_eV": -5.22, "lower_mark_eV": -9.8, "upper_mark_eV": -1.1}, "O 2p": {"electrons_per_atom": 4.7, "centre_eV": -3.98, "lower_mark_eV": -8.6, "upper_mark_eV": -1.5}, "N 2p": {"electrons_per_atom": 3.3, "centre_eV": -5.32, "lower_mark_eV": -10.2, "upper_mark_eV": -1.6}, "H 1s": {"electrons_per_atom": 0.7, "centre_eV": -6.4, "lower_mark_eV": -10.0, "upper_mark_eV": -3.5}, "Cl 3p": {"electrons_per_atom": 1.4, "centre_eV": -8.52, "lower_mark_eV": -8.7, "upper_mark_eV": -6.7}}, "shares_within_0.3_eV_of_the_valence_band_top_percent": {"Ag 4d": 45, "C 2p": 17, "N 2p": 16, "O 2p": 5, "H 1s": 1, "the rest": 16}, "shares_within_0.3_eV_of_the_conduction_band_bottom_percent": {"C 2p": 86, "H 1s": 3, "N 2p": 2, "the rest": 9}, "shares_of_the_highest_filled_state_percent": {"Ag 4d": 48, "N 2p": 16, "C 2p": 11, "O 2p": 6, "H 1s": 1, "the rest": 18}, "shares_of_the_lowest_empty_state_percent": {"C 2p": 87, "H 1s": 4, "N 2p": 1, "the rest": 8}}, "structure": {"cell": {"a": 7.784, "b": 8.244, "c": 12.429, "alpha": 98.61, "beta": 93.68, "gamma": 109.94}, "sites": [["Ag", "2i", 0.1068, 0.3987, 0.053], ["C", "2i", 0.1101, 0.6466, 0.7513], ["C", "2i", 0.1547, 0.9073, 0.8402], ["C", "2i", 0.166, 0.2416, 0.462], ["C", "2i", 0.1775, 0.415, 0.4886], ["C", "2i", 0.2583, 0.9274, 0.7553], ["C", "2i", 0.2817, 0.1835, 0.5228], ["C", "2i", 0.3001, 0.5319, 0.576], ["C", "2i", 0.3051, 0.7182, 0.5987], ["C", "2i", 0.3512, 0.4774, 0.8679], ["C", "2i", 0.4088, 0.2999, 0.6078], ["C", "2i", 0.419, 0.4734, 0.636], ["C", "2i", 0.4231, 0.7114, 0.9926], ["C", "2i", 0.4397, 0.4079, 0.2712], ["C", "2i", 0.4696, 0.2445, 0.0888], ["O", "2i", 0.0122, 0.8045, 0.2955], ["O", "2i", 0.1156, 0.8628, 0.1246], ["O", "2i", 0.2248, 0.6838, 0.2221], ["O", "2i", 0.32, 0.9882, 0.2888], ["N", "2i", 0.0632, 0.7312, 0.8371], ["N", "2i", 0.2292, 0.7608, 0.7], ["N", "2i", 0.3116, 0.5376, 0.9646], ["N", "2i", 0.4819, 0.6059, 0.8326], ["H", "2i", 0.0633, 0.5061, 0.7258], ["H", "2i", 0.0701, 0.1525, 0.3936], ["H", "2i", 0.1391, 1.0061, 0.902], ["H", "2i", 0.0923, 0.4634, 0.4395], ["H", "2i", 0.275, 0.0489, 0.5018], ["H", "2i", 0.2254, 0.7402, 0.5302], ["H", "2i", 0.2839, 0.347, 0.8207], ["H", "2i", 0.3499, 0.0418, 0.7299], ["H", "2i", 0.3281, 0.4582, 0.2602], ["H", "2i", 0.3802, 0.2746, 0.2866], ["H", "2i", 0.3672, 0.123, 0.0994], ["H", "2i", 0.4167, 0.7918, 0.0678], ["H", "2i", 0.4454, 0.8117, 0.6066], ["H", "2i", 0.5061, 0.2586, 0.6526], ["Cl", "2i", 0.1668, 0.8352, 0.2329]], "relaxed_in": "r²SCAN+rVV10", "starting_structure": "a measured one from the Crystallography Open Database"}, "ground_state": {"method": "r²SCAN+rVV10", "program": "our DFT code", "energy_above_hull_meV_per_atom": 457, "magnetic_order": "none"}, "notes_on_the_results": {"notes": ["What a shell has below the lowest energy that is counted, as in the 2s bands of N, O and F, is left out, so its count can be short. That limit may run through a band here, so the marks and centres of N 2p and H 1s may depend on it.", "The remaining notes are on the crystal's structure and ground state.", "The crystal's relaxation moved far from the starting structure.", "Its volume ends 8% smaller than in the measured structure from which it began. The calculation leaves out thermal and zero-point expansion."]}, "run_times": {"this_property": ["Our DFT code, r²SCAN+rVV10 single point with density of states (76 atoms, 48 k-points, 320-point k-mesh for the density of states): 7.5 min on 16 vCPUs (Intel Xeon)."]}}